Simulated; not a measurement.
{"formula": "La2PtAu3Ge4", "space_group": "P-4m2", "property": "orbital make-up of the electronic states", "method": {"name": "r²SCAN, with Löwdin's projections of the states", "program": "our DFT code", "known_error": "In our tests on 61 crystals, our DFT code and VASP agreed within 0.05 eV on a centre and 1 point on a share nine times in ten, but another choice of orbitals often changes a share by 10 to 60% of itself, and typically moves a centre by 0.1 eV, or by 0.3 for an early metal's d and 0.7 for a metal's p."}, "notes": ["Our DFT code projects the states on free atoms' orbitals, made orthogonal by Löwdin's method, and our own script averages over energy, so counts and shares are approximate.", "A shell's centre is the mean energy of the middle 80% of its filled states, over all its element's atoms, and its marks are the means around their 10% and 90% points. Its count includes its share of the bonds, so a formally empty shell has one too.", "Energies are from the Fermi level, and states are counted down to −12 eV, or −17 for La 5d, Ge 4s and Ge 4p. A shell may have gaps between its marks, so its centre is a mean and needn't be a level. Weight in a distant band can pull a mark far out, and the centre too.", "Densities of states are of both spins, and are converged to about 5%, except beside narrow peaks and in dips. Those at the Fermi level are averaged over about 0.1 eV, so beside a steep edge they take in its tail.", "The rest of the states lies in shells that aren't named, such as most elements' outer s, or in no orbital, as between the atoms. Most metals' empty p shells aren't projected on, so their neighbours' counts and shares take in part of that weight.", "The d shell of La is wide enough to take in part of the neighbours' states, so its weight in the filled states and at the Fermi level can be too high.", "The f shell of La is empty in the free atom, so its count is mixed in from other states, and its weight in the filled states and at the Fermi level depends much on the projection.", "These states are calculated without spin–orbit coupling, which would split Au 5d and Pt 5d."], "values": {"filled_shells": {"La 5d": {"electrons_per_atom": 2.1, "centre_eV": -2.7, "lower_mark_eV": -8.1, "upper_mark_eV": -0.3}, "La 4f": {"electrons_per_atom": 0.2, "centre_eV": -1.99, "lower_mark_eV": -5.9, "upper_mark_eV": -0.2}, "Pt 5d": {"electrons_per_atom": 9.0, "centre_eV": -3.34, "lower_mark_eV": -5.2, "upper_mark_eV": -1.3}, "Au 5d": {"electrons_per_atom": 9.5, "centre_eV": -5.51, "lower_mark_eV": -6.7, "upper_mark_eV": -3.6}, "Ge 4s": {"electrons_per_atom": 1.5, "centre_eV": -8.8, "lower_mark_eV": -10.9, "upper_mark_eV": -2.5}, "Ge 4p": {"electrons_per_atom": 2.9, "centre_eV": -3.59, "lower_mark_eV": -6.8, "upper_mark_eV": -0.7}}, "states_at_the_fermi_level_per_eV_per_atom": 0.43, "mean_states_per_eV_per_atom_in_ranges_from_the_fermi_level": {"−1.5 to 0 eV": 0.5, "−0.3 to 0 eV": 0.43, "0 to 0.3 eV": 0.33, "0 to 1.5 eV": 0.34}, "shares_at_the_fermi_level_percent": {"Ge 4p": 35, "La 5d": 29, "Pt 5d": 8, "Au 5d": 8, "Ge 4s": 6, "La 4f": 5, "the rest": 8}, "states_at_the_fermi_level_per_eV_per_atom_of_its_element": {"La 5d": 0.63, "La 4f": 0.11, "Pt 5d": 0.36, "Au 5d": 0.12, "Ge 4s": 0.064, "Ge 4p": 0.38}}, "structure": {"cell": {"a": 4.465, "c": 10.381}, "sites": [["La", "2g", 0, 0.5, 0.2431], ["Pt", "1a", 0, 0, 0], ["Au", "1b", 0.5, 0.5, 0], ["Au", "2g", 0, 0.5, 0.6305], ["Ge", "1c", 0.5, 0.5, 0.5], ["Ge", "1d", 0, 0, 0.5], ["Ge", "2g", 0, 0.5, 0.8739]], "relaxed_in": "r²SCAN", "starting_structure": "a calculated one from the Alexandria database"}, "ground_state": {"method": "r²SCAN", "program": "our DFT code", "energy_above_hull_meV_per_atom": 59, "magnetic_order": "none"}, "notes_on_the_results": {"notes": ["Within 1.5 eV of the Fermi level the density of states, per eV and atom and averaged over about 0.1 eV, is highest (0.58) at the lower end of that range. Within 1.5 eV of the Fermi level it is lowest (0.22) at +0.75 eV."]}, "run_times": {"this_property": ["Our DFT code, r²SCAN single point with density of states (10 atoms, 256 k-points, 1,575-point k-mesh for the density of states): 40 s on 16 vCPUs (AMD EPYC)."]}}